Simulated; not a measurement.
{"formula": "Cu3GaAl2Se6", "space_group": "C2", "property": "point defect", "of": {"defect": "Fe on Cu's site", "site": ["Cu", "2a", 0, 0, 0]}, "method": {"name": "r²SCAN supercell at one k-point, searched from several starting structures in PBEsol, corrected for its size, and set against HSE06's band edges", "program": "VASP 6.6.1, with our DFT code for the band edges and the permittivity, and pydefect 0.10.1 for the correction", "known_error": "Twenty-nine levels of Ti to Cu, nearly all in tetrahedral semiconductors, were 0.2 eV from measured ones on average, but both in gaps of over 3.5 eV were 0.8 too high; formation energies were 0.5 eV off for Schottky and Frenkel pairs, nearly all in halides, and a like calculation of neutral oxygen vacancies was 0.8 eV off."}, "notes": ["Where Fe has a partly filled d or f shell, its levels are less sure, since r²SCAN misplaces such a shell.", "The remaining notes are on the crystal's structure and ground state.", "r²SCAN puts Cu's and Ag's filled d levels too high, so such a compound's gap is typically 0.6 to 1.1 eV too narrow, and can close."], "caution": "Some of these results are doubtful; see the notes after them.", "structure": {"cell": {"a": 7.919, "b": 11.061, "c": 12.521, "beta": 108.43}, "sites": [["Cu", "2a", 0, 0, 0], ["Cu", "2b", 0, 0.2517, 0.5], ["Cu", "4c", 0.1665, 0.5008, 0.3336], ["Cu", "4c", 0.1666, 0.75, 0.8328], ["Ga", "4c", 0.1668, 0.2505, 0.8337], ["Al", "2a", 0, 0.5005, 0], ["Al", "2b", 0, 0.7507, 0.5], ["Al", "4c", 0.1669, 1.0006, 0.3334], ["Se", "4c", 0.0822, 0.6245, 0.1665], ["Se", "4c", 0.0814, 0.8758, 0.6656], ["Se", "4c", 0.0834, 0.3765, 0.6662], ["Se", "4c", 0.0845, 0.1244, 0.1669], ["Se", "4c", 0.25, 0.3762, 0.0013], ["Se", "4c", 0.2495, 0.626, 0.5011]], "relaxed_in": "r²SCAN", "starting_structure": "a guess, made by putting other elements into another crystal's structure, and relaxing or resizing it with learned potentials"}, "values": {"host_band_gap_eV": 1.91, "stable_charges": [1, 0], "transition_levels": [{"charges": "+1/0", "above_valence_band_eV": 1.05, "below_conduction_band_eV": 0.86}], "formation_energy_with_fermi_level_at_valence_band_top_eV": {"+1": -0.31, "0": 0.74, "-1": 3.39}, "formation_energy_with_fermi_level_in_mid_gap_eV": 0.65, "growth_for_these_energies": {"favours_the_defect": "most", "chemical_potentials_from_elements_at_0_K_eV": {"Fe": 0.0, "Cu": -0.08}, "in_equilibrium_with": ["elemental Fe", "solid CuGaSe₂ from the Materials Project", "solid FeSe from the Materials Project", "solid CuAl₅Se₈ (structure by analogy)"]}, "unpaired_electrons": {"+1": 4, "0": 3}, "capture_of_a_carrier": {"charge_before": 0, "captures": "hole", "zero_phonon_line_eV": 1.05, "relaxation_energy_eV": 0.16, "mean_phonon_energy_meV": 22, "huang_rhys_factor": 7.3, "classical_barrier_to_nonradiative_capture_eV": 1.2, "emission_peak_if_radiative_eV": 0.89, "emission_width_at_300_K_eV": 0.22}}, "ground_state": {"method": "r²SCAN", "program": "our DFT code", "energy_above_hull_meV_per_atom": 1, "magnetic_order": "none"}, "notes_on_the_results": {"notes": ["Charges from +3 to −1 were calculated, in a supercell of 72 atoms whose images lie 11.1 Å apart. There, at one mean-value k-point, away from Γ, VASP relaxed 23 defect structures with PBEsol, and then, with r²SCAN, the best at each charge that the defect held. A relaxation stops, often at its first step in the second functional, once it is predicted to gain under 4 meV more in the first or 8 meV in the second, and that gain is counted. One that runs out of steps may have up to 50 meV left. The size correction (after Kumagai and Oba) uses a static permittivity of 9.6 to 10.1 by axis. Of three sites it is on the one that is lowest at a charge of +1, by 0.07 and 0.08 eV in PBEsol. Its other charges were started only there, and on another site its levels may differ. Of the four sites that Cu has, only three were calculated.", "Aligned by the mean electrostatic potential, HSE06's valence-band top lies 0.66 eV below r²SCAN's, and its conduction-band bottom 0.14 eV above r²SCAN's, whose gap is 1.12 eV with the supercell's settings. Unless it is said below, a deep level stays put while those edges move, so its depth changes by that edge's shift.", "At a charge of +1, with four unpaired electrons and 91% of the atoms' spin on one Fe, it has 4 Se at 2.46 Å, where Cu had 4 Se at 2.41 Å. At a charge of 0, with three unpaired electrons and 96% of the atoms' spin on one Fe, it has 4 Se at 2.43 Å, where Cu had 4 Se at 2.41 Å.", "At a charge of 0 the defect can capture a hole from the valence-band top, which frees 1.05 eV. The atoms then move, by 1.2 amu^½ Å in mass-weighted distance, and give 0.16 eV to phonons, so the emission peaks at 0.89 eV. Of that relaxation, 0.05 eV is the correction for the cell's size, mostly for the ions' polarisation beyond it. The motion and its forces are only those within the cell. By the forces that set off that motion, the phonons' mean energy is 22 meV, and so the Huang–Rhys factor is 7.3. That makes the band 0.14 eV wide at half its height in the cold, and 0.22 eV at 300 K. The two states' parabolas cross 1.2 eV up, which is the classical barrier to capture without light. Any error in HSE06's gap passes into these energies. Stiff modes rule the phonons' mean energy, so the Huang–Rhys factor is a lower bound. This isn't the light of a transition within Fe's own d or f shells, which wasn't calculated. In our tests in GaN, this method's emission peaks were 0.15 to 0.9 eV too low.", "These numbers aren't settled, and are only for information. With the Fermi level at the valence-band top, the formation energy came out at 1.50 eV at a charge of +3.", "With the Fermi level less than 0.31 eV above the valence-band top its energy is below zero, so it would form until it had pushed the Fermi level back.", "At a charge of −1, where it isn't stable, the last carriers may be the band's own, which only so small a cell holds near the defect. Only the nearest neighbours are listed, so longer bonds may be left out."]}, "run_times": {"this_property": ["Our DFT code, r²SCAN single point (24 atoms, 24 k-points): 23 s on 4 vCPUs (AMD EPYC).", "Our DFT code, HSE06 single point with band energies (24 atoms, 45 k-points, bands at 1 k-point): 8.0 min on 32 vCPUs (AMD EPYC).", "Our DFT code, r²SCAN single point with band energies (24 atoms, 45 k-points, bands at 4 k-points): 18 s on 16 vCPUs (AMD EPYC).", "Our DFT code, r²SCAN DFPT Γ-point phonons, permittivity and Born charges with their ground state (24 atoms, 45 k-points, 192-point k-mesh for the density and further k-points of its own for the field's response): 12 min on 16 vCPUs (AMD EPYC).", "pydefect, finite-size charge corrections, 25 runs: 2 to 5 s each on 4 vCPUs, summing to 73 s.", "Its runs, timed or not, include those on the perfect crystal, and any on an element, but not those behind its hull of competing phases."]}}